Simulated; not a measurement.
{"formula": "KAuUSe3", "space_group": "Cmcm", "property": "band gap", "method": {"name": "HSE06, without phonons or spin–orbit coupling", "program": "dft", "known_error": "We have no test on such magnets, and in our tests on four magnetic dioxides of actinides HSE06 missed the measured gap by 0.3 eV on average."}, "notes": ["The least direct gap is taken within one spin.", "HSE06's band edges were sought on its k-mesh, at points where the ground state's bands lie at or near their edges, and where its own levels pointed to a narrower gap. So a place that symmetry doesn't fix is usually taken from those bands, and is only rough.", "HSE06 with spin–orbit coupling isn't set up here for magnets.", "Spin–orbit coupling, which is left out, splits a partly filled f shell, and may change this gap markedly.", "Coordinates of k are in the reciprocal axes of the conventional cell.", "The remaining notes are on the crystal's structure and ground state.", "A partly filled 5f shell has several states in r²SCAN, and a calculation can end in one that is up to 0.1 eV per atom above the lowest, with another gap and another ranking of the magnetic orders.", "The ground state's moments on uranium are the spins alone, without the orbital moments that spin–orbit coupling brings. The real moments on uranium, and their order, may be quite different, or they may vanish.", "r²SCAN puts the filled 5f levels of uranium too high and the empty ones too low, so the real gap may be much wider than r²SCAN's.", "The ground state's two gaps alone don't show whether spin–orbit coupling has inverted the bands.", "r²SCAN+rVV10 can choose the wrong magnetic order, or give one to a crystal that really has none."], "caution": "The crystal's structure or ground state is in some doubt; see the notes after the results.", "structure": {"cell": {"a": 4.154, "b": 14.439, "c": 10.716}, "sites": [["K", "4c", 0, 0.2493, 0.25], ["Au", "4c", 0, 0.543, 0.25], ["U", "4a", 0, 0, 0], ["Se", "4c", 0, 0.9276, 0.25], ["Se", "8f", 0, 0.3657, 0.546]], "relaxed_in": "r²SCAN+rVV10", "starting_structure": "a calculated one from the Open Quantum Materials Database"}, "values": {"band_gap_eV": 1.78, "gap_type": "indirect", "valence_top_at": "zone-boundary point k = (0, 1, 0)", "conduction_bottom_at": "near k = (0.37, 1, 0)", "least_direct_gap_eV": 1.94, "least_direct_gap_at": "zone-boundary point k = (0, 1, 0)", "band_gap_with_spin_orbit_eV": null}, "ground_state": {"method": "r²SCAN+rVV10", "program": "dft", "energy_above_hull_meV_per_atom": 0, "band_gap_eV": 0.49, "band_gap_with_spin_orbit_eV": 0.25, "magnetic_order": "ferromagnetic", "kind_of_order_is_decided_in_this_method": false}, "notes_on_the_results": {"notes": ["Both edges belong to the majority spin.", "The remaining notes are on the crystal's structure and ground state.", "The magnetic order is undecided, since the lowest states are too close to rank with confidence."]}, "run_times": {"this_property": ["HSE06 single point with band energies, 2 runs (12 atoms, 24 k-points, bands at 4 k-points, spin-polarised): 11 to 39 min each on 16 vCPUs (Intel Xeon).", "PBEsol+U single point, 2 runs (12 atoms, 10 k-points, spin-polarised): 18 s to 1.9 min each on 4 vCPUs (Intel Xeon).", "PBEsol+U search for the lowest filling of the orbitals (12 atoms, 10 k-points, spin-polarised, light settings): 2.4 min on 4 vCPUs (Intel Xeon).", "Together these used 14 vCPU-hours."]}}